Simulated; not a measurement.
{"formula": "LaPt3Ge2", "space_group": "C2/m", "property": "electric field gradients and quadrupole couplings", "method": {"name": "r²SCAN", "program": "dft", "known_error": "These runs use's own PAW data, which differ from the ground state's."}, "notes": ["The gradients are for atoms at rest. Vzz is the tensor's principal value of largest size. A coupling is the size of eQVzz/h, for the isotope's tabulated quadrupole moment Q (Stone, IAEA, INDC(NDS)-0833, 2021). A site's number counts its element's sites in the structure's order.", "Spin–orbit coupling is left out, which can move the gradients at and beside Pt. In our tests it moved some heavy elements' by next to nothing, and Bi's in Bi₂Se₃ by over half."], "caution": "Some of these results are doubtful; see the notes after them.", "structure": {"cell": {"a": 16.674, "b": 4.122, "c": 10.172, "beta": 107.02}, "sites": [["La", "2a", 0, 0, 0], ["La", "4i", 0.1539, 0, 0.6942], ["Pt", "2d", 0, 0.5, 0.5], ["Pt", "4i", 0.0435, 0, 0.3335], ["Pt", "4i", 0.2229, 0, 0.3893], ["Pt", "4i", 0.3279, 0, 0.0467], ["Pt", "4i", 0.3753, 0, 0.8037], ["Ge", "4i", 0.2015, 0, 0.1305], ["Ge", "4i", 0.3617, 0, 0.5516], ["Ge", "4i", 0.467, 0, 0.2264]], "relaxed_in": "r²SCAN", "starting_structure": "a calculated one from the Alexandria database"}, "values": {"sites": {"La1": {"Vzz_1e21_V_per_m2": -13.2, "asymmetry": 0.53, "isotope": "139La", "quadrupole_coupling_size_MHz": 65.7, "highest_NQR_line_MHz": 13.7}, "La2": {"Vzz_1e21_V_per_m2": 6.13, "asymmetry": 0.52, "isotope": "139La", "quadrupole_coupling_size_MHz": 30.5, "highest_NQR_line_MHz": 6.36}, "Pt1": {"Vzz_1e21_V_per_m2": -8.0, "asymmetry": 0.37, "Vzz_axis": "at 31° to its shortest bond (to Ge)"}, "Pt2": {"Vzz_1e21_V_per_m2": -8.42, "asymmetry": 0.54, "Vzz_axis": "at 59° to its shortest bond (to Ge)"}, "Pt3": {"Vzz_1e21_V_per_m2": -8.86, "asymmetry": 0.56, "Vzz_axis": "along a"}, "Pt4": {"Vzz_1e21_V_per_m2": -16.1, "asymmetry": 0.82, "Vzz_axis": "at 47° to its shortest bond (to Ge)"}, "Pt5": {"Vzz_1e21_V_per_m2": -9.69, "asymmetry": 0.19, "Vzz_axis": "towards a neighbouring Pt"}, "Ge1": {"Vzz_1e21_V_per_m2": -4.55, "asymmetry": 0.06, "isotope": "73Ge", "quadrupole_coupling_size_MHz": 21.5, "highest_NQR_line_MHz": 3.59}, "Ge2": {"Vzz_1e21_V_per_m2": 3.89, "asymmetry": 0.4, "isotope": "73Ge", "quadrupole_coupling_size_MHz": 18.4, "highest_NQR_line_MHz": 3.03}, "Ge3": {"Vzz_1e21_V_per_m2": 4.55, "asymmetry": 0.99, "isotope": "73Ge", "quadrupole_coupling_size_MHz": 21.5, "highest_NQR_line_MHz": 3.29}}}, "ground_state": {"method": "r²SCAN", "program": "dft", "energy_above_hull_meV_per_atom": 14, "magnetic_order": "none"}, "notes_on_the_results": {"notes": ["By Löwdin's projections in the DFT code, Pt3's d orbitals hold 9.01 electrons, and dxy + dx²−y² − (dxz + dyz)/2 − dz² is +0.04, with z along the axis of Vzz; Pt4's d orbitals hold 9.01 electrons, and dxy + dx²−y² − (dxz + dyz)/2 − dz² is +0.08, with z along the axis of Vzz; Pt5's d orbitals hold 8.98 electrons, and dxy + dx²−y² − (dxz + dyz)/2 − dz² is +0.08, with z along the axis of Vzz. These counts move charge from anions to cations, so they compare only between sites with like neighbours, and to about 0.03 electron. A positive imbalance makes Vzz more positive, but uneven p orbitals, which aren't counted, often outweigh it.", "The gradient at Pt1, Pt2, Pt3, Pt4 and Pt5 is what is left of large parts that cancel.", "At La1, La2, Ge1, Ge2 and Ge3, a coarser mesh of k-points may change the gradient by up to a quarter, or by 0.04 × 10²¹ V/m² where it is small.", "We haven't compared a gradient at Pt1, Pt2, Pt3, Pt4 and Pt5 with measurement, so the known error doesn't cover it.", "Where the asymmetry is near 1, Vzz's sign and axis say little."]}, "run_times": {"this_property": ["r²SCAN single point with electric field gradients (18 atoms, 648 k-points): 2.9 min on 16 vCPUs (Intel Xeon).", "r²SCAN single point with electric field gradients on a coarser k-mesh as a check (18 atoms, 288 k-points): 2.2 min on 4 vCPUs (Intel Xeon).", "r²SCAN single point (18 atoms, 288 k-points): 35 s on 16 vCPUs (AMD EPYC).", "Together these used 64 vCPU-minutes."]}}